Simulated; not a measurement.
{"formula": "BaPd3Bi2", "space_group": "C2/m", "property": "electric field gradients and quadrupole couplings", "method": {"name": "r²SCAN", "program": "our DFT code", "known_error": "In our tests on 74 crystals, 83 quadrupole couplings of various elements lay typically 10% from the measured ones, and within 25% four times in five, though small ones can be far off."}, "notes": ["The gradients are for atoms at rest. Vzz is the tensor's principal value of largest size. A coupling is the size of eQVzz/h, for the isotope's tabulated quadrupole moment Q (Stone, IAEA, INDC(NDS)-0833, 2021, and for Bi arXiv:2503.19488). A site's number counts its element's sites in the structure's order. The gradients are calculated with harder PAW data than usual, which can change the gradients at elements other than Bi by about a tenth.", "Spin–orbit coupling is left out, which can move the gradients at and beside Bi. In our tests it moved some heavy elements' by next to nothing, and Bi's in Bi₂Se₃ by over half."], "caution": "Some of these results are doubtful; see the notes after them.", "values": {"sites": {"Ba1": {"Vzz_1e21_V_per_m2": 3.63, "asymmetry": 0.97, "isotope": "137Ba", "quadrupole_coupling_size_MHz": 20.7, "highest_NQR_line_MHz": 11.9}, "Ba2": {"Vzz_1e21_V_per_m2": -3.54, "asymmetry": 0.75, "isotope": "137Ba", "quadrupole_coupling_size_MHz": 20.2, "highest_NQR_line_MHz": 11.0}, "Pd1": {"Vzz_1e21_V_per_m2": 4.8, "asymmetry": 0.33, "isotope": "105Pd", "quadrupole_coupling_size_MHz": 76.7, "highest_NQR_line_MHz": 22.5}, "Pd2": {"Vzz_1e21_V_per_m2": 4.89, "asymmetry": 0.54, "isotope": "105Pd", "quadrupole_coupling_size_MHz": 78.1, "highest_NQR_line_MHz": 22.3}, "Pd3": {"Vzz_1e21_V_per_m2": 2.5, "asymmetry": 0.41, "isotope": "105Pd", "quadrupole_coupling_size_MHz": 39.9, "highest_NQR_line_MHz": 11.6}, "Pd4": {"Vzz_1e21_V_per_m2": -3.86, "asymmetry": 0.33, "isotope": "105Pd", "quadrupole_coupling_size_MHz": 61.6, "highest_NQR_line_MHz": 18.1}, "Pd5": {"Vzz_1e21_V_per_m2": -1.86, "asymmetry": 0.64, "isotope": "105Pd", "quadrupole_coupling_size_MHz": 29.7, "highest_NQR_line_MHz": 8.33}, "Bi1": {"Vzz_1e21_V_per_m2": -35.3, "asymmetry": 0.34, "Vzz_axis": "at 45° to its shortest bond (to Pd)", "isotope": "209Bi", "quadrupole_coupling_size_MHz": 360, "highest_NQR_line_MHz": 59.4}, "Bi2": {"Vzz_1e21_V_per_m2": 32.7, "asymmetry": 0.39, "Vzz_axis": "at 79° to its shortest bond (to Pd)", "isotope": "209Bi", "quadrupole_coupling_size_MHz": 333, "highest_NQR_line_MHz": 54.9}, "Bi3": {"Vzz_1e21_V_per_m2": 29.2, "asymmetry": 0.77, "Vzz_axis": "at 16° to its shortest bond (to Pd)", "isotope": "209Bi", "quadrupole_coupling_size_MHz": 298, "highest_NQR_line_MHz": 47.2}}}, "structure": {"cell": {"a": 17.974, "b": 4.603, "c": 10.982, "beta": 106.27}, "sites": [["Ba", "2a", 0, 0, 0], ["Ba", "4i", 0.157, 0, 0.705], ["Pd", "2d", 0, 0.5, 0.5], ["Pd", "4i", 0.0484, 0, 0.3706], ["Pd", "4i", 0.201, 0, 0.3518], ["Pd", "4i", 0.346, 0, 0.0478], ["Pd", "4i", 0.3639, 0, 0.8032], ["Bi", "4i", 0.203, 0, 0.0989], ["Bi", "4i", 0.3449, 0, 0.5434], ["Bi", "4i", 0.4848, 0, 0.2396]], "relaxed_in": "r²SCAN", "starting_structure": "a calculated one from the Alexandria database"}, "ground_state": {"method": "r²SCAN", "program": "our DFT code", "energy_above_hull_meV_per_atom": 24, "magnetic_order": "none"}, "notes_on_the_results": {"notes": ["By Löwdin's projections, Bi1's p orbital along the axis of Vzz holds 1.22 electrons, and the two across it 1.07 each on average; Bi2's p orbital along the axis of Vzz holds 1.01 electrons, and the two across it 1.14 each on average; Bi3's p orbital along the axis of Vzz holds 1.05 electrons, and the two across it 1.19 each on average. These counts move charge from anions to cations, so they compare only between sites with like neighbours, and to about 0.03 electron. In our tests an imbalance of under 0.2 electron followed the gradient poorly.", "The gradient at Pd1, Pd2, Pd3, Pd4 and Pd5 is what is left of large parts that cancel. In our repeats of gradients over 0.3 × 10²¹ V/m² that passed our other checks, our DFT code's and VASP's sizes differed by over a quarter at 3 of 36 sites of Pd and 12 of 55 of Pt.", "At Ba1, Ba2, Pd1, Pd2, Pd3, Pd4 and Pd5, a coarser mesh of k-points may change the gradient by up to a quarter, or by 0.04 × 10²¹ V/m² where it is small.", "Where the asymmetry is near 1, Vzz's sign and axis say little."]}, "run_times": {"this_property": ["Our DFT code, r²SCAN single point with electric field gradients, 2 runs (18 atoms, 800 eV cutoff): 90 s (240 k-points) and 2.8 min (480 k-points) on 16 vCPUs (AMD EPYC).", "Our DFT code, r²SCAN single point (18 atoms, 240 k-points): 41 s on 16 vCPUs (AMD EPYC).", "Together these used 80 vCPU-minutes."]}}